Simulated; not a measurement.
{"stack": "amorphous Al₂O₃ between Pt(111) electrodes", "model": "The clean cell has 220 atoms and an area of 101 Å², with sides of 10.0 and 10.0 Å. It repeats the electrode and the oxide with no vacuum, so it's a shorted capacitor with two interfaces, whose outer planes of metal are 18.4 Å apart. The electrode is 5 atomic planes of fcc Pt(111). It has r²SCAN's lattice. The oxide has its exact formula, with no further oxygen for the electrode. So thin a glass lies partly in layers along the electrodes. In r²SCAN this glass's bands lie about 0.5 eV lower in its middle than near its faces, which a charged defect feels, and which the given edges average out. The learned potential PET-MAD melted the oxide and cooled it over 19 ps to its bulk's density, with springs that kept the electrode whole and the layers from mixing. r²SCAN took the lowest of 3 such stacks, tried 14 local disturbances on it (none of the last round lowered it by over 0.06 eV), and relaxed its atoms and period. It is one model, and a real interface has many structures. A barrier comes from a straight line through the oxide's inner potentials, extended towards the metal, though in a glass they can bend. ", "method": "Plane-wave PAW DFT, with waves that fade out about a cutoff of 510 eV and end at 561, a shifted 2×2×1 k-mesh and 0.2 eV of Gaussian smearing, extrapolated to none. The meta-GGA r²SCAN relaxed all the atoms. The screened hybrid HSE06, the meta-GGA LAK and the GGA PBEsol are single points on its structures. Each functional's last run had a search for lower electronic states, and a free spin unless a note says otherwise. A hybrid gives the oxide the widest gap of these, and is the least suited to the metal. The edges of amorphous Al₂O₃ are the mean highest filled and lowest empty levels of 6 bulk cells of about 110 atoms. They lie in its bands' tails, lack spin–orbit coupling, and in HSE06 scatter by 0.16 and 0.10 eV. Learned potentials quenched those cells, which were picked from more for a low energy and a wide gap, and DFT relaxed them. The edges are lined up by the potential at the oxide's inner atoms, and followed along its slope to 2 Å from the metal's outer plane.", "known_errors": "Against 10 measured barriers for electrons, in stacks with stoichiometric interfaces, HSE06 was 1.34 eV off on average (42% of their size), mostly too low. That failed our check, as it did no better between like cases than predicting no change. Against 8 measured barriers for electrons, in stacks with oxidised interfaces, HSE06 was 0.80 eV off on average (25% of their size), mostly too low. That failed our check, as it did no better between like cases than predicting no change. A defect's shift of the barrier had the measured sign in 9 of 9 cases in HSE06, as a median over sites, though 7 of those medians were under 0.1 eV. No formation energy or size of a shift was checked.", "notes": ["With a free spin HSE06 makes a false magnet of this electrode (0.50 μB on its average atom), so its values here have no spin.", "With a free spin LAK makes a false magnet of this electrode (0.47 μB on its average atom), so its values here have no spin."], "barriers_from_the_fermi_level_eV": {"interface 1": {"electrons": {"HSE06": 3.08, "LAK": 2.68, "r²SCAN": 2.67, "PBEsol": 2.15}, "holes": {"HSE06": 2.36, "LAK": 1.8, "r²SCAN": 1.71, "PBEsol": 1.46}}}, "rise_of_an_electron's_energy_towards_interface_2_eV_per_nm": {"HSE06": {"amorphous Al₂O₃": -0.39}, "LAK": {"amorphous Al₂O₃": -0.38}, "r²SCAN": {"amorphous Al₂O₃": -0.37}, "PBEsol": {"amorphous Al₂O₃": -0.35}}, "bader_electrons_gained_by_the_electrode_per_nm2_of_interface": {"HSE06": 0.95, "LAK": 0.89, "r²SCAN": 1.0, "PBEsol": 1.02}, "states_at_the_fermi_level_per_eV_and_oxide_atom_by_distance_from_interface_1": {"HSE06": {"3 Å": 0.038, "5 Å": 0.001, "7 Å": 0.0, "9 Å": 0.0, "11 Å": 0.0, "14 Å": 0.002, "16 Å": 0.036}, "LAK": {"3 Å": 0.053, "5 Å": 0.003, "7 Å": 0.0, "9 Å": 0.0, "11 Å": 0.0, "14 Å": 0.004, "16 Å": 0.05}, "r²SCAN": {"3 Å": 0.06, "5 Å": 0.003, "7 Å": 0.0, "9 Å": 0.0, "11 Å": 0.0, "14 Å": 0.004, "16 Å": 0.057}, "PBEsol": {"3 Å": 0.073, "5 Å": 0.006, "7 Å": 0.0, "9 Å": 0.0, "11 Å": 0.0, "14 Å": 0.006, "16 Å": 0.07}}, "bonds_from_the_electrode_to_the_oxide_in_r²SCAN": {"interface 1": {"Pt–Al": {"per_nm2": 5.0, "mean_angstrom": 2.56}, "Pt–O": {"per_nm2": 5.0, "mean_angstrom": 2.12}}, "interface 2": {"Pt–Al": {"per_nm2": 5.0, "mean_angstrom": 2.65}, "Pt–O": {"per_nm2": 5.0, "mean_angstrom": 2.13}}}, "structure_in_r²SCAN": {"lattice_angstrom": [[10.048, 0.0, 0.0], [0.386, 10.04, 0.0], [0.689, 0.044, 27.58]], "atoms_angstrom": ["Pt -3.81 -4.25 0.06", "Pt -2.96 -1.53 -0.04", "Pt -2.18 1.12 0.11", "Pt -1.36 3.84 0.03", "Pt -0.98 -3.50 -0.05", "Pt -0.25 -0.84 0.04", "Pt 0.50 1.79 0.13", "Pt 1.28 4.48 0.07", "Pt 1.64 -2.87 0.06", "Pt 2.38 -0.19 -0.01", "Pt 3.11 2.48 0.12", "Pt 3.87 5.16 -0.07", "Pt 4.29 -2.21 0.17", "Pt 5.08 0.45 -0.00", "Pt 5.82 3.06 0.04", "Pt -3.48 0.01 2.27", "Pt -2.62 2.69 2.32", "Pt -1.86 5.36 2.24", "Pt -1.52 -1.99 2.27", "Pt -0.71 0.67 2.39", "Pt 0.08 3.35 2.38", "Pt 0.43 -4.01 2.37", "Pt 1.21 -1.33 2.39", "Pt 2.01 1.34 2.45", "Pt 2.77 4.00 2.43", "Pt 3.12 -3.37 2.39", "Pt 3.88 -0.65 2.40", "Pt 4.71 2.02 2.38", "Pt 5.45 4.67 2.29", "Pt 5.84 -2.68 2.31", "Pt -3.05 4.20 4.55", "Pt -2.69 -3.14 4.50", "Pt -1.91 -0.45 4.55", "Pt -1.06 2.23 4.61", "Pt -0.36 4.91 4.58", "Pt -0.01 -2.43 4.60", "Pt 0.83 0.24 4.69", "Pt 1.62 2.91 4.77", "Pt 2.33 5.62 4.63", "Pt 2.71 -1.75 4.68", "Pt 3.52 0.91 4.71", "Pt 4.30 3.56 4.65", "Pt 4.66 -3.78 4.57", "Pt 5.45 -1.10 4.59", "Pt 6.24 1.54 4.62", "Pt -3.86 -4.23 6.73", "Pt -3.06 -1.51 6.79", "Pt -2.25 1.13 6.83", "Pt -1.50 3.77 6.80", "Pt -1.17 -3.53 6.79", "Pt -0.33 -0.83 6.86", "Pt 0.51 1.83 7.02", "Pt 1.18 4.53 6.91", "Pt 1.51 -2.85 6.92", "Pt 2.34 -0.21 7.05", "Pt 3.18 2.43 7.12", "Pt 3.86 5.16 6.83", "Pt 4.29 -2.18 6.86", "Pt 5.06 0.46 6.95", "Pt 5.82 3.10 6.88", "Pt -3.44 0.07 9.23", "Pt -2.73 2.72 9.17", "Pt -1.95 5.37 8.99", "Pt -1.52 -1.88 9.04", "Pt -0.81 0.80 9.17", "Pt -0.07 3.44 9.22", "Pt 0.36 -3.89 9.19", "Pt 1.19 -1.13 9.34", "Pt 1.92 1.56 9.55", "Pt 2.70 4.15 9.20", "Pt 3.12 -3.26 9.11", "Pt 3.88 -0.58 9.23", "Pt 4.65 2.10 9.45", "Pt 5.42 4.71 9.06", "Pt 5.85 -2.68 9.03", "Al 6.46 8.96 11.33", "Al 7.74 0.08 21.65", "O 14.85 -2.18 25.07", "O 9.27 5.79 16.13", "Al 11.47 10.28 12.54", "Al 18.92 5.57 20.10", "O 14.09 3.34 16.43", "O 3.75 8.57 17.74", "Al 14.68 -0.58 16.84", "O 17.51 6.81 19.85", "O 15.46 2.28 20.16", "O 10.43 13.52 12.41", "O 6.65 -8.89 23.09", "Al 18.56 2.39 22.91", "Al 13.04 6.97 17.61", "O 17.46 3.94 23.34", "O 9.51 -0.29 13.33", "Al 11.58 4.59 18.85", "Al 14.05 -0.55 25.33", "Al 12.29 0.91 15.03", "Al 4.19 4.04 13.27", "Al 4.95 6.63 15.18", "O 11.62 4.53 17.10", "Al 13.13 2.88 23.51", "O 8.03 6.54 13.56", "O 13.94 5.19 14.52", "Al 13.41 2.02 17.51", "Al 11.13 0.52 23.97", "Al 9.42 12.60 13.59", "Al 12.84 6.97 20.57", "Al 5.52 4.42 16.87", "Al 9.28 4.65 11.35", "O 5.82 4.83 18.62", "O 11.48 9.62 15.48", "O 7.58 -1.37 25.40", "Al 11.35 7.26 12.10", "O 13.08 9.91 13.48", "O 11.19 11.73 13.95", "O 2.73 4.25 12.23", "O 12.98 -0.17 23.96", "Al 12.95 6.05 23.14", "O 8.78 3.86 14.74", "O 7.57 4.64 11.92", "O 14.40 10.87 15.97", "O 18.31 -1.19 22.83", "O 9.40 9.09 20.43", "O 9.44 3.90 25.47", "O 10.39 -0.91 24.82", "Al 15.83 6.26 19.82", "Al 6.33 3.74 19.96", "Al 14.10 8.20 13.13", "O 6.79 2.86 25.58", "Al 7.76 4.23 25.10", "O 16.63 7.25 11.07", "Al 11.80 7.94 15.11", "Al 13.66 2.06 20.44", "O 14.77 2.68 23.63", "O 11.48 7.26 16.75", "O 10.93 -1.15 11.40", "O 12.63 6.86 24.73", "Al 9.87 6.81 17.38", "Al 17.17 -1.40 16.55", "Al 13.94 9.20 19.45", "O 20.44 1.19 19.31", "O 8.06 4.00 20.12", "O 5.76 5.03 21.15", "O 6.39 5.47 15.71", "Al 17.96 1.97 16.82", "O 7.60 9.13 12.66", "O 2.16 4.43 23.77", "Al 11.68 3.17 13.12", "O 16.38 2.73 16.44", "Al 12.81 -0.64 22.27", "Al 6.79 13.27 12.09", "Al 8.12 8.42 19.49", "O 4.96 2.18 11.54", "Al 7.12 0.68 13.43", "O 7.71 2.03 12.45", "O 7.12 5.80 25.56", "Al 8.91 8.13 13.54", "O 9.36 1.19 24.04", "O 8.64 8.68 15.23", "O 13.39 2.34 13.89", "O 5.47 7.14 13.50", "O 17.06 9.69 20.20", "O 14.12 5.88 16.77", "O 10.28 6.13 11.33", "Al 16.56 -2.64 24.84", "O 15.43 0.51 25.41", "Al 10.57 -0.20 20.47", "O 11.87 1.66 16.71", "Al 0.33 -6.47 24.41", "O 8.13 1.35 14.81", "Al 10.77 11.49 17.57", "O 5.89 8.08 16.09", "O 12.23 8.66 19.94", "Al 11.01 7.39 25.27", "Al 15.14 2.16 15.06", "O 10.02 3.44 22.80", "O 5.13 4.98 11.96", "Al 16.18 0.94 19.03", "O 3.47 7.78 14.85", "O 13.09 7.00 12.16", "O 9.86 6.64 24.22", "O 15.50 0.81 13.90", "O 12.71 2.79 21.76", "O 8.59 8.00 17.81", "O 4.83 9.38 11.90", "O 6.72 9.99 17.43", "O 10.58 3.73 20.09", "O 12.95 2.92 19.00", "Al 12.90 4.59 15.81", "O 11.17 0.07 22.16", "O 15.78 3.36 13.81", "Al 19.14 2.52 19.81", "O 11.51 4.09 14.74", "O 9.53 6.14 21.55", "O 9.46 2.97 17.16", "Al 14.24 6.36 25.38", "Al 10.17 4.18 15.96", "O 14.66 5.60 23.73", "O 10.73 7.41 13.77", "Al 21.36 4.03 21.70", "O 18.70 1.61 21.29", "Al 19.83 10.10 15.15", "O 14.31 0.68 18.53", "Al 6.55 6.14 12.43", "Al 5.76 -4.84 22.88", "O 14.62 7.51 19.96", "Al 8.69 -0.43 24.39", "Al 7.99 5.42 14.95", "O 12.31 5.52 21.53", "O 13.62 0.26 20.93", "O 12.64 6.04 19.06", "O 7.13 6.70 23.18", "Al 13.59 5.51 11.25", "Al 16.02 1.80 24.39", "O 12.51 11.52 11.66", "O 11.81 2.11 24.45", "O 19.52 10.57 16.88", "Al 8.90 7.03 22.85", "Al 13.98 1.01 12.56", "O 10.02 5.83 18.80", "O 12.84 -2.39 22.21", "O 7.61 1.94 18.70"]}, "run_times": ["relaxation with r²SCAN (220 atoms): 62 s on 16 vCPUs (AMD EPYC).", "single point with r²SCAN (220 atoms): 952 s on 16 vCPUs (AMD EPYC).", "single point with HSE06, 2 runs (220 atoms): 48 to 254 s each on one H200.", "single point with LAK, 2 runs (220 atoms): 263 to 2,318 s each on 16 vCPUs (AMD EPYC).", "single point with PBEsol (220 atoms): 313 s on 16 vCPUs (AMD EPYC)."]}